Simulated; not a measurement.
{"formula": "Ga7AlP8", "space_group": "F-43m", "property": "point defect", "of": {"defect": "P on Ga's site", "site": ["Ga", "4a", 0, 0, 0]}, "method": {"name": "r²SCAN supercell at one k-point, searched from several starting structures in PBEsol, corrected for its size, and set against HSE06's band edges", "program": "VASP 6.6.1, with our DFT code for the band edges and the permittivity, and pydefect 0.10.1 for the correction", "known_error": "This sort of defect wasn't checked systematically, but donors' levels deeper than 0.1 eV were 0.4 eV from measured ones on average, and anion vacancies' 0.6 eV; formation energies were 0.5 eV off for Schottky and Frenkel pairs, nearly all in halides, and a like calculation of neutral oxygen vacancies was 0.8 eV off."}, "notes": ["Only the nearest neighbours are listed, so longer bonds may be left out.", "The remaining notes are on the crystal's structure and ground state.", "The gap in r²SCAN is typically 20 to 30% too narrow, by our tests."], "values": {"host_band_gap_eV": 2.27, "stable_charges": [2, 1, 0, -1], "transition_levels": [{"charges": "+2/+1", "above_valence_band_eV": 0.95, "below_conduction_band_eV": 1.32}, {"charges": "+1/0", "above_valence_band_eV": 1.3, "below_conduction_band_eV": 0.97}, {"charges": "0/-1", "above_valence_band_eV": 1.95, "below_conduction_band_eV": 0.32}], "formation_energy_with_fermi_level_at_valence_band_top_eV": {"+2": -0.29, "+1": 0.66, "0": 1.96, "-1": 3.91, "-2": 6.25}, "formation_energy_with_fermi_level_in_mid_gap_eV": 1.79, "growth_for_these_energies": {"favours_the_defect": "most", "chemical_potentials_from_elements_at_0_K_eV": {"P": 0.0, "Ga": -1.05}, "in_equilibrium_with": ["elemental P", "solid AlP from the Materials Project"]}, "opposite_growth": {"chemical_potentials_from_elements_at_0_K_eV": {"P": -1.05, "Ga": 0.0}, "in_equilibrium_with": ["elemental Ga", "solid AlP from the Materials Project"], "adds_to_formation_energy_eV": 2.1}, "unpaired_electrons": {"+2": 0, "+1": 1, "0": 0, "-1": 1}, "capture_of_a_carrier": {"charge_before": 0, "captures": "hole", "zero_phonon_line_eV": 1.3, "relaxation_energy_eV": 0.21, "mean_phonon_energy_meV": 34, "huang_rhys_factor": 6.0, "classical_barrier_to_nonradiative_capture_eV": 1.45, "emission_peak_if_radiative_eV": 1.1, "emission_width_at_300_K_eV": 0.26}}, "structure": {"cell": {"a": 10.912}, "sites": [["Ga", "4a", 0, 0, 0], ["Ga", "24g", 0.0001, 0.25, 0.25], ["Al", "4b", 0.5, 0.5, 0.5], ["P", "16e", 0.375, 0.375, 0.375], ["P", "16e", 0.875, 0.875, 0.875]], "relaxed_in": "r²SCAN", "starting_structure": "an ordered model of a disordered alloy, made by putting other elements into a structure from the Materials Project or the Crystallography Open Database and relaxing it with the learned potential PET-OMat"}, "ground_state": {"method": "r²SCAN", "program": "our DFT code", "energy_above_hull_meV_per_atom": 2, "magnetic_order": "none"}, "notes_on_the_results": {"notes": ["Charges from +2 to −2 were calculated, in a supercell of 64 atoms whose images lie 10.9 Å apart. There, at one mean-value k-point, away from Γ, VASP relaxed 16 defect structures with PBEsol, and then, with r²SCAN, the best at each charge that the defect held. A relaxation stops, often at its first step in the second functional, once it is predicted to gain under 4 meV more in the first or 8 meV in the second, and that gain is counted. One that runs out of steps may have up to 50 meV left. The size correction (after Kumagai and Oba) uses a static permittivity of 11.2. Of two sites it is on the one that is lowest at a charge of +2, by 0.04 eV in PBEsol. Its other charges were started only there, and on another site its levels may differ.", "Aligned by the mean electrostatic potential, HSE06's valence-band top lies 0.26 eV below r²SCAN's, and its conduction-band bottom 0.14 eV above r²SCAN's, whose gap is 1.87 eV with the supercell's settings. Unless it is said below, a deep level stays put while those edges move, so its depth changes by that edge's shift.", "At a charge of +2, it has 4 P at 2.25 Å, where Ga had 4 P at 2.36 Å. At a charge of +1, with one unpaired electron and 72% of the atoms' spin on four P, it has 4 P at 2.28 to 2.33 Å, where Ga had 4 P at 2.36 Å. At a charge of 0, it has 4 P at 2.32 to 2.40 Å, where Ga had 4 P at 2.36 Å. At a charge of −1, with one unpaired electron and 43% of the atoms' spin on one P, it has 3 P at 2.31 Å, where Ga had 4 P at 2.36 Å, and lies 1.0 Å off the site.", "At a charge of −2 it or the atoms near it can rearrange, but the best such structure that was found misses being stable by 0.08 eV where it comes nearest: it has 3 P at 2.27 to 2.31 Å, where Ga had 4 P at 2.36 Å, and lies 0.8 Å off the site.", "These energies put the crystal 2 meV per atom above its competing phases of other formulas, which is within the functional's error, so it is taken as level with them, which narrows the chemical potentials' range or fixes them.", "At a charge of 0 the defect can capture a hole from the valence-band top, which frees 1.30 eV. The atoms then move, by 1.9 amu^½ Å in mass-weighted distance, and give 0.21 eV to phonons, so the emission peaks at 1.10 eV. Of that relaxation, 0.02 eV is the correction for the cell's size, mostly for the ions' polarisation beyond it. The motion and its forces are only those within the cell. By the forces that set off that motion, the phonons' mean energy is 34 meV, and so the Huang–Rhys factor is 6.0. That makes the band 0.20 eV wide at half its height in the cold, and 0.26 eV at 300 K. The two states' parabolas cross 1.5 eV up, which is the classical barrier to capture without light. Any error in HSE06's gap passes into these energies. Stiff modes rule the phonons' mean energy, so the Huang–Rhys factor is a lower bound. In our tests in GaN, this method's emission peaks were 0.15 to 0.9 eV too low.", "With the Fermi level less than 0.15 eV above the valence-band top its energy is below zero, so it would form until it had pushed the Fermi level back."]}, "run_times": {"this_property": ["Our DFT code, r²SCAN single point (16 atoms, 3×3×3 k-mesh): 6 s on 4 vCPUs (AMD EPYC).", "Our DFT code, HSE06 single point with band energies (16 atoms, 3×3×3 k-mesh, bands at 2 k-points): 29 s on 16 vCPUs (AMD EPYC).", "Our DFT code, r²SCAN single point with band energies (16 atoms, 4×4×4 k-mesh, bands at 4 k-points): 12 s on 4 vCPUs (AMD EPYC).", "Our DFT code, r²SCAN DFPT Γ-point phonons, permittivity and Born charges with their ground state (16 atoms, 4×4×4 k-mesh, 4×4×4 k-mesh for the density and further k-points of its own for the field's response): 49 s on 16 vCPUs (AMD EPYC).", "pydefect, finite-size charge corrections, 18 runs: 2 to 3 s each on 4 vCPUs, summing to 38 s.", "Its runs, timed or not, include those on the perfect crystal, and any on an element, but not those behind its hull of competing phases."]}}